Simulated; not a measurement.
{"material": "amorphous Hf₀.₉Sc₀.₁O₁.₉₅ on monolayer MoS₂", "family": "amorphous insulators on monolayer channels", "design": {"channel": "MoS2", "host": "Hf", "guest": "Sc", "share": 0.1, "nitrogen": 0}, "what": "one periodic stack of amorphous Hf₀.₉Sc₀.₁O₁.₉₅ and monolayer MoS₂, with two interfaces", "formula": "Hf34Mo12Sc4H8O78S24", "method": "A stack is periodic, with one perfect trigonal prismatic sheet of 12 formula units between the two faces of a film of the insulator. The film was melted and quenched alone by the learned potential PET-MAD, with every mass set to 25 u, and four hydrogens on each face, which extra anions balance (two H₂O in an oxide). Restraints kept it within 21 Å, the anions apart, and each hydrogen on an anion near its face. That potential, with D3's dispersion, laid the sheet on the film and set the stack's height. Then r²SCAN+rVV10 relaxed its atoms for up to about eight steps at Γ, and r²SCAN at one other k-point lined up the sheet and the film's middle by the potentials at their atoms. The insulator's edges are medians over 6 cells of the glass alone, which PET-MAD quenched and r²SCAN relaxed. They are from PBE0 with 1/ε∞ of exact exchange, in one snapshot of PET-MAD's zero-point and 300 K vibrations. The sheet is cut from the 2H crystal, as r²SCAN+rVV10 relaxes that. Its edges are the free sheet's in HSE06, each moved as spin–orbit coupling moves r²SCAN's. The code is our DFT code, but for the crystal, the spin–orbit shifts and the glass's ε∞, which are VASP's.", "check_against_measurements": {"summary": "This method failed its check, against 20 barriers for holes by photoemission on MoS₂ and WS₂ of one or more layers. A change of insulator was 1.31 eV off (root mean square), where 0.5 was allowed and predicting no change gives 1.28. The values were 1.0 eV off, and the worst, one each of TiO₂ and ZnO, 2.5 eV. Three changes of channel on silica were 0.95 eV off, against 0.57. Six conduction edges by internal photoemission were from 0.4 eV too low to 1.4 eV too high. These figures are from before hydrogen was tethered to the anions in the melt. The channel's gap, which the barrier for electrons subtracts, is unchecked, as are the density, the permittivity and the bonds.", "properties": {}}, "caveats": ["The barriers rest on the dipoles of the film's faces, which the potential and the assumed amount of hydrogen set, and the standard errors leave that out. The potential feels no long-range field, and nothing keeps a film unpolarised. So a stack's barriers are for the film's middle, between faces whose own can differ by 2 eV. An insulator that is grown on a sheet may meet it quite differently, and its screening of the sheet's gap isn't included.", "A stack has a gap if r²SCAN gives it over 0.3 eV at its one k-point. The others are averaged in, and the mean is unsound if they are the majority.", "By our own rule, a cell is partly crystallised if its cations' strongest Bragg peak is over half a perfect crystal's. Glassy ones have 0.15 to 0.4 of it, and some lie between.", "The hybrid's gaps of these glasses can miss those of real films by about 2 eV either way. Silica's is 9.9 eV against a measured 8.9 (Afanas'ev and Stesmans, 2000).", "The quick quench leaves defects in some films, such as molecules of water, or silicon with under four anions."], "against_photoemission": "This very pair wasn't compared. In the check's HfO₂ on multilayer MoS₂, the barrier for holes is 0.19 eV above the median of 2 series of measurements (whose values span 0.2 eV). This design may miss by another amount.", "this_stack": {"electron_barrier_ev": 2.238, "hole_barrier_ev": 1.735, "r2scan_gap_at_one_k_point_ev": 2.142}, "mean_of_all_stacks": {"electron_barrier_ev": 2.398, "hole_barrier_ev": 1.575, "percent_with_a_gap": 100.0}, "partly_crystallised": false, "strongest_bragg_peak_of_the_cations": 0.276, "closest_pair_across_without_hydrogen": {"atoms": "S–O", "angstrom": 3.0}, "hydrogens_on_no_anion": 0, "oxygens_with_two_or_more_hydrogens": 0, "quench_ps": 14.1, "structure_from_learned_potential": {"lattice_angstrom": [[11.0, 0.0, 0.0], [-5.5, 9.526, 0.0], [0.0, 0.0, 25.934]], "sites_fractional": [["Mo", 0.1649, 0.6644, 0.0556], ["S", 0.8309, 0.3316, 0.9954], ["S", 0.8296, 0.3306, 0.1145], ["Mo", 0.3316, 0.9984, 0.0558], ["S", 0.9969, 0.6641, 0.9961], ["S", 0.9976, 0.6644, 0.1155], ["Mo", 0.1641, 0.1653, 0.0554], ["S", 0.8315, 0.8318, 0.9959], ["S", 0.8312, 0.8324, 0.1153], ["Mo", 0.3313, 0.4984, 0.0553], ["S", 0.998, 0.1648, 0.9954], ["S", 0.9981, 0.1657, 0.1154], ["Mo", 0.4992, 0.8322, 0.0559], ["S", 0.1649, 0.4988, 0.9953], ["S", 0.1655, 0.4984, 0.1152], ["Mo", 0.4969, 0.3312, 0.0554], ["S", 0.1643, 0.9979, 0.9958], ["S", 0.1645, 0.999, 0.1154], ["Mo", 0.6639, 0.6648, 0.0556], ["S", 0.3307, 0.3316, 0.9955], ["S", 0.3307, 0.332, 0.1152], ["Mo", 0.8315, 0.9993, 0.0555], ["S", 0.4981, 0.6657, 0.9956], ["S", 0.4973, 0.6648, 0.1155], ["Mo", 0.6635, 0.164, 0.0551], ["S", 0.333, 0.8319, 0.9964], ["S", 0.3318, 0.8318, 0.1157], ["Mo", 0.8299, 0.4978, 0.0555], ["S", 0.4971, 0.1648, 0.9955], ["S", 0.498, 0.1656, 0.1153], ["Mo", 0.9977, 0.8312, 0.0557], ["S", 0.6637, 0.4981, 0.9956], ["S", 0.6632, 0.4978, 0.1154], ["Mo", 0.9983, 0.3314, 0.0553], ["S", 0.6647, 0.9981, 0.9955], ["S", 0.6652, 0.9995, 0.1153], ["O", 0.093, 0.4393, 0.7193], ["Hf", 0.3085, 0.5456, 0.6971], ["O", 0.8066, 0.8317, 0.8426], ["O", 0.8607, 0.074, 0.5398], ["O", 0.6729, 0.5323, 0.6051], ["Hf", 0.6519, 0.1946, 0.6856], ["O", 0.6598, 0.0316, 0.7247], ["Hf", 0.4809, 0.8955, 0.7651], ["O", 0.0379, 0.8415, 0.5745], ["O", 0.6715, 0.775, 0.4371], ["Hf", 0.0031, 0.1641, 0.4835], ["O", 0.9186, 0.0548, 0.4186], ["O", 0.9252, 0.6513, 0.8315], ["Hf", 0.5739, 0.6451, 0.623], ["Hf", 0.0639, 0.4261, 0.288], ["Hf", 0.7164, 0.674, 0.3102], ["O", 0.5276, 0.4837, 0.4263], ["Hf", 0.5521, 0.3338, 0.5661], ["O", 0.3214, 0.8976, 0.8057], ["Hf", 0.1189, 0.572, 0.5838], ["Hf", 0.2238, 0.9659, 0.7513], ["O", 0.3534, 0.5683, 0.61], ["Hf", 0.5207, 0.0872, 0.4636], ["Hf", 0.2256, 0.5655, 0.4406], ["O", 0.3158, 0.0432, 0.6072], ["Hf", 0.5375, 0.8429, 0.3951], ["O", 0.6836, 0.0021, 0.3434], ["O", 0.95, 0.2626, 0.3316], ["O", 0.303, 0.9501, 0.4781], ["O", 0.1948, 0.6454, 0.6601], ["O", 0.5667, 0.7186, 0.3374], ["Hf", 0.2194, 0.997, 0.5386], ["O", 0.4913, 0.5355, 0.6889], ["O", 0.6052, 0.5308, 0.7909], ["O", 0.2654, 0.786, 0.5737], ["O", 0.1129, 0.7272, 0.7493], ["O", 0.1981, 0.3005, 0.5011], ["O", 0.4496, 0.4486, 0.5263], ["O", 0.6212, 0.2262, 0.6096], ["Hf", 0.8623, 0.6364, 0.5674], ["O", 0.8241, 0.7582, 0.513], ["Hf", 0.8254, 0.173, 0.3894], ["O", 0.5789, 0.2892, 0.7244], ["O", 0.5334, 0.9802, 0.5355], ["O", 0.1464, 0.1305, 0.577], ["O", 0.1988, 0.3168, 0.6594], ["Hf", 0.9268, 0.013, 0.7988], ["O", 0.5656, 0.808, 0.6553], ["O", 0.035, 0.1872, 0.8379], ["O", 0.1609, 0.8542, 0.3356], ["O", 0.9783, 0.058, 0.6498], ["O", 0.0605, 0.5832, 0.316], ["O", 0.1403, 0.9252, 0.6802], ["O", 0.7079, 0.4856, 0.5153], ["Hf", 0.2184, 0.1326, 0.6536], ["Sc", 0.473, 0.389, 0.7417], ["Hf", 0.936, 0.9572, 0.5757], ["O", 0.4008, 0.1934, 0.515], ["O", 0.2957, 0.414, 0.7617], ["O", 0.9917, 0.3844, 0.218], ["O", 0.2681, 0.4184, 0.4112], ["O", 0.7842, 0.1171, 0.6367], ["O", 0.5723, 0.7171, 0.5468], ["O", 0.8643, 0.7974, 0.3595], ["O", 0.2242, 0.1315, 0.4144], ["Hf", 0.9876, 0.5623, 0.6997], ["O", 0.7847, 0.8093, 0.6216], ["Hf", 0.3888, 0.5214, 0.3468], ["Hf", 0.3571, 0.3025, 0.454], ["O", 0.1637, 0.7617, 0.896], ["Hf", 0.8913, 0.8597, 0.4344], ["O", 0.1114, 0.5074, 0.8254], ["Hf", 0.136, 0.695, 0.8248], ["Sc", 0.7114, 0.1315, 0.5634], ["O", 0.2347, 0.5635, 0.521], ["O", 0.8402, 0.6004, 0.7224], ["Hf", 0.6438, 0.4158, 0.3804], ["Sc", 0.9791, 0.6593, 0.3659], ["O", 0.3942, 0.3125, 0.6131], ["Hf", 0.6224, 0.6162, 0.4893], ["O", 0.6167, 0.9299, 0.8248], ["Hf", 0.7889, 0.6798, 0.7795], ["O", 0.9617, 0.5906, 0.6247], ["O", 0.8006, 0.5606, 0.4255], ["O", 0.0382, 0.9969, 0.4973], ["O", 0.658, 0.0305, 0.4384], ["O", 0.3385, 0.6674, 0.3768], ["Hf", 0.7569, 0.9408, 0.6799], ["Hf", 0.2634, 0.3699, 0.576], ["O", 0.7919, 0.8536, 0.7419], ["O", 0.8549, 0.3447, 0.6882], ["Hf", 0.8558, 0.4347, 0.4666], ["O", 0.0595, 0.3664, 0.5945], ["Hf", 0.2415, 0.9626, 0.4025], ["Sc", 0.2698, 0.8653, 0.6474], ["O", 0.2586, 0.4605, 0.2909], ["O", 0.7551, 0.3122, 0.3977], ["O", 0.0474, 0.5599, 0.426], ["O", 0.0612, 0.9507, 0.7907], ["O", 0.7902, 0.5403, 0.3257], ["O", 0.3994, 0.9694, 0.7068], ["O", 0.941, 0.2956, 0.4564], ["O", 0.4268, 0.9588, 0.3953], ["Hf", 0.4229, 0.7683, 0.5383], ["O", 0.4954, 0.2345, 0.4209], ["Hf", 0.9879, 0.2583, 0.6675], ["O", 0.9689, 0.5516, 0.5303], ["O", 0.694, 0.2499, 0.5065], ["O", 0.2955, 0.1673, 0.7275], ["O", 0.3856, 0.7005, 0.7474], ["O", 0.0517, 0.8193, 0.4263], ["O", 0.7565, 0.7446, 0.2415], ["O", 0.4152, 0.7506, 0.4634], ["O", 0.9629, 0.1646, 0.7407], ["Hf", 0.1079, 0.3472, 0.7892], ["O", 0.5347, 0.4667, 0.326], ["H", 0.9194, 0.3916, 0.2001], ["H", 0.2052, 0.8193, 0.3127], ["H", 0.7064, 0.9832, 0.3098], ["H", 0.7842, 0.7714, 0.2064], ["H", 0.2118, 0.8533, 0.9111], ["H", 0.9108, 0.6699, 0.8667], ["H", 0.5981, 0.9473, 0.8594], ["H", 0.7142, 0.8209, 0.848]]}, "structure_after_r2scan": {"lattice_angstrom": [[11.0, 0.0, 0.0], [-5.5, 9.526, 0.0], [0.0, 0.0, 25.934]], "sites_fractional": [["Mo", 0.1664, 0.5944, 0.0509], ["S", 0.8328, 0.2612, 0.9904], ["S", 0.8319, 0.2602, 0.1108], ["Mo", 0.3328, 0.9276, 0.0512], ["S", 0.9992, 0.5942, 0.9908], ["S", 0.9993, 0.5946, 0.1108], ["Mo", 0.1659, 0.0953, 0.0516], ["S", 0.8328, 0.7611, 0.9907], ["S", 0.8328, 0.7613, 0.1111], ["Mo", 0.3327, 0.4281, 0.051], ["S", 0.9998, 0.0948, 0.9908], ["S", 0.9989, 0.0952, 0.1115], ["Mo", 0.4998, 0.7611, 0.0513], ["S", 0.1662, 0.428, 0.9905], ["S", 0.1661, 0.4278, 0.1112], ["Mo", 0.4992, 0.2611, 0.051], ["S", 0.166, 0.9296, 0.9917], ["S", 0.166, 0.9278, 0.1115], ["Mo", 0.6659, 0.5943, 0.051], ["S", 0.3323, 0.2611, 0.991], ["S", 0.3332, 0.262, 0.1114], ["Mo", 0.8332, 0.9283, 0.051], ["S", 0.4996, 0.5947, 0.9908], ["S", 0.4994, 0.5942, 0.1114], ["Mo", 0.666, 0.0944, 0.0506], ["S", 0.334, 0.7611, 0.9913], ["S", 0.3327, 0.7607, 0.1115], ["Mo", 0.8323, 0.4273, 0.0509], ["S", 0.4987, 0.0941, 0.9907], ["S", 0.4998, 0.0945, 0.1111], ["Mo", 0.9994, 0.7613, 0.051], ["S", 0.6657, 0.4277, 0.9907], ["S", 0.666, 0.4276, 0.1113], ["Mo", 0.9994, 0.2614, 0.0509], ["S", 0.6661, 0.9273, 0.9906], ["S", 0.6666, 0.9285, 0.1112], ["O", 0.0949, 0.4601, 0.7211], ["Hf", 0.3111, 0.5706, 0.7001], ["O", 0.8095, 0.8433, 0.847], ["O", 0.8729, 0.1063, 0.5375], ["O", 0.6746, 0.5594, 0.6064], ["Hf", 0.655, 0.2195, 0.6851], ["O", 0.6579, 0.0551, 0.7233], ["Hf", 0.4833, 0.9242, 0.7667], ["O", 0.0362, 0.8635, 0.5763], ["O", 0.6655, 0.7842, 0.4369], ["Hf", 0.0145, 0.1821, 0.4783], ["O", 0.9093, 0.0648, 0.416], ["O", 0.9348, 0.6759, 0.8333], ["Hf", 0.5721, 0.6686, 0.6241], ["Hf", 0.049, 0.4508, 0.2866], ["Hf", 0.7052, 0.6805, 0.3128], ["O", 0.5348, 0.4913, 0.4334], ["Hf", 0.5526, 0.3564, 0.5694], ["O", 0.3238, 0.9229, 0.8083], ["Hf", 0.1214, 0.5954, 0.5854], ["Hf", 0.2121, 0.9827, 0.7554], ["O", 0.3513, 0.5882, 0.6125], ["Hf", 0.5282, 0.1118, 0.4616], ["Hf", 0.2246, 0.5852, 0.4419], ["O", 0.3193, 0.0645, 0.6109], ["Hf", 0.5304, 0.8592, 0.3942], ["O", 0.677, 0.0178, 0.3428], ["O", 0.9297, 0.2902, 0.3309], ["O", 0.3059, 0.9765, 0.4791], ["O", 0.1975, 0.6683, 0.6623], ["O", 0.5578, 0.7335, 0.3363], ["Hf", 0.2225, 0.0146, 0.5424], ["O", 0.4923, 0.56, 0.6907], ["O", 0.6134, 0.5564, 0.7919], ["O", 0.2655, 0.8126, 0.5751], ["O", 0.1173, 0.7481, 0.7515], ["O", 0.197, 0.3282, 0.5047], ["O", 0.4477, 0.4696, 0.5307], ["O", 0.6266, 0.2496, 0.6094], ["Hf", 0.8637, 0.6582, 0.5687], ["O", 0.8219, 0.7743, 0.513], ["Hf", 0.8186, 0.1856, 0.39], ["O", 0.5787, 0.313, 0.7225], ["O", 0.5357, 0.0042, 0.5342], ["O", 0.1528, 0.1507, 0.579], ["O", 0.2005, 0.3371, 0.6625], ["Hf", 0.903, 0.0301, 0.8016], ["O", 0.5618, 0.8296, 0.6566], ["O", 0.027, 0.202, 0.8394], ["O", 0.1646, 0.8867, 0.3395], ["O", 0.982, 0.0818, 0.6515], ["O", 0.0562, 0.6114, 0.3158], ["O", 0.139, 0.9451, 0.6829], ["O", 0.7078, 0.5037, 0.5176], ["Hf", 0.22, 0.1535, 0.6572], ["Sc", 0.4769, 0.4144, 0.7436], ["Hf", 0.9395, 0.986, 0.5765], ["O", 0.406, 0.2171, 0.5175], ["O", 0.2971, 0.435, 0.7637], ["O", 0.9793, 0.4205, 0.2158], ["O", 0.2765, 0.444, 0.413], ["O", 0.7875, 0.1392, 0.6366], ["O", 0.5678, 0.7395, 0.5478], ["O", 0.8572, 0.8031, 0.3609], ["O", 0.196, 0.1537, 0.4255], ["Hf", 0.9902, 0.583, 0.7009], ["O", 0.7819, 0.8374, 0.6209], ["Hf", 0.376, 0.5404, 0.345], ["Hf", 0.3543, 0.3226, 0.4592], ["O", 0.1852, 0.7787, 0.8972], ["Hf", 0.8868, 0.8752, 0.4355], ["O", 0.1083, 0.5205, 0.8261], ["Hf", 0.1396, 0.7099, 0.8259], ["Sc", 0.7172, 0.1528, 0.5628], ["O", 0.2338, 0.5913, 0.522], ["O", 0.8462, 0.6236, 0.724], ["Hf", 0.6342, 0.4236, 0.383], ["Sc", 0.9777, 0.6834, 0.368], ["O", 0.3963, 0.3336, 0.6171], ["Hf", 0.6202, 0.6359, 0.4924], ["O", 0.6611, 0.9826, 0.8188], ["Hf", 0.797, 0.7071, 0.7803], ["O", 0.9653, 0.6158, 0.6264], ["O", 0.8022, 0.5688, 0.4254], ["O", 0.0323, 0.0126, 0.5005], ["O", 0.6546, 0.0393, 0.4389], ["O", 0.3291, 0.6853, 0.3766], ["Hf", 0.7558, 0.9623, 0.6803], ["Hf", 0.263, 0.3889, 0.5799], ["O", 0.7838, 0.8708, 0.7424], ["O", 0.8569, 0.3676, 0.6892], ["Hf", 0.8581, 0.4524, 0.4686], ["O", 0.0631, 0.3919, 0.5981], ["Hf", 0.2466, 0.0008, 0.4057], ["Sc", 0.2709, 0.8869, 0.651], ["O", 0.2406, 0.476, 0.2907], ["O", 0.7211, 0.3017, 0.4057], ["O", 0.0471, 0.5799, 0.427], ["O", 0.0394, 0.9631, 0.7889], ["O", 0.7761, 0.5453, 0.3282], ["O", 0.3977, 0.9893, 0.7101], ["O", 0.9438, 0.3127, 0.453], ["O", 0.4247, 0.9773, 0.396], ["Hf", 0.4218, 0.7938, 0.5375], ["O", 0.4563, 0.2285, 0.4161], ["Hf", 0.9897, 0.2798, 0.6691], ["O", 0.968, 0.5702, 0.532], ["O", 0.6995, 0.2692, 0.507], ["O", 0.2926, 0.1848, 0.7314], ["O", 0.3891, 0.7275, 0.7512], ["O", 0.0538, 0.8473, 0.4273], ["O", 0.7433, 0.7438, 0.2425], ["O", 0.4139, 0.7688, 0.4632], ["O", 0.9557, 0.1838, 0.7424], ["Hf", 0.1064, 0.3618, 0.79], ["O", 0.5206, 0.4794, 0.3315], ["H", 0.9525, 0.4733, 0.1937], ["H", 0.2129, 0.859, 0.3155], ["H", 0.6958, 0.9994, 0.3083], ["H", 0.7885, 0.7506, 0.2102], ["H", 0.237, 0.8764, 0.9063], ["H", 0.9187, 0.6977, 0.8678], ["H", 0.6447, 0.9844, 0.8553], ["H", 0.717, 0.8126, 0.8606]]}, "definitions": "The barrier for holes is the channel's valence edge less the insulator's, and that for electrons is the insulator's conduction edge less the channel's. By our own rule, the glass's valence edge passes over one filled level for every 20 anions, which in oxides usually puts it 0.2 to 0.7 eV under the highest, and with nitrogen can put it further. Its conduction edge passes over up to as many empty levels that are spread over fewer than ten atoms.", "run_times": ["r²SCAN and HSE06 on the channel in our DFT code, 2 runs (3 to 12 atoms): 8 to 30 s each on 16 vCPUs (AMD EPYC, Intel Xeon).", "melt, quench and vibrations of the glass with PET-MAD, 6 runs (106 atoms): 2,211 to 2,326 s each on 4 vCPUs (AMD EPYC).", "r²SCAN relaxation of the glass in our DFT code, 6 runs (106 atoms): 157 to 809 s each on 16 vCPUs (AMD EPYC, Intel Xeon).", "levels of the glass in our DFT code, once with HSE06 and twice with dielectric-dependent PBE0, 6 runs (106 atoms): 526 to 819 s each on 16 vCPUs (AMD EPYC, Intel Xeon).", "melt and quench of the film with PET-MAD, 16 runs (124 atoms): 1,875 to 2,293 s each on 4 vCPUs (AMD EPYC).", "relaxation of the sheet on the film with PET-MAD and D3, 16 runs (160 atoms): 448 to 923 s each on 4 vCPUs (AMD EPYC).", "r²SCAN+rVV10 relaxation of the stack in our DFT code, 16 runs (160 atoms): 98 to 421 s each on 16 vCPUs (AMD EPYC, Intel Xeon)."]}